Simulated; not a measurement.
{"formula": "Ge4TeSe3", "space_group": "R3m", "property": "point defect", "of": {"defect": "N on Se's site"}, "method": {"name": "r²SCAN+rVV10 supercell at one k-point, searched from several starting structures in PBEsol, corrected for its size, and set against HSE06's band edges, with the energies of the states that are stable or nearly so from a larger supercell of 96 atoms", "program": "VASP 6.6.1, with our DFT code for the band edges and the permittivity, and pydefect 0.10.1 for the correction", "known_error": "Twenty-four acceptors' levels were 0.26 eV from measured ones on average, and mostly too deep; formation energies were 0.5 eV off for Schottky and Frenkel pairs, nearly all in halides, and a like calculation of neutral oxygen vacancies was 0.8 eV off; those tests had no larger supercell, with which 21 acceptors' error fell from 0.22 to 0.16 eV."}, "notes": ["The remaining notes are on the crystal's structure and ground state.", "The ground state's two gaps alone don't show whether spin–orbit coupling has inverted the bands.", "With spin–orbit coupling a gap in r²SCAN+rVV10 is usually too narrow, unless the bands are inverted, so it needn't be nearer the real one than the gap without."], "caution": "Some of these results are doubtful; see the notes after them.", "structure": {"cell": {"a": 7.955, "c": 10.702}, "sites": [["Ge", "3a", 0, 0, 0], ["Ge", "9b", 0.1599, 0.8401, 0.3338], ["Te", "3a", 0, 0, 0.5296], ["Se", "9b", 0.1672, 0.8328, 0.8763]], "relaxed_in": "r²SCAN+rVV10", "starting_structure": "an ordered model of a disordered alloy, made by putting other elements into a structure from the Materials Project or the Crystallography Open Database and relaxing it with the learned potential PET-OMat"}, "values": {"host_band_gap_eV": 0.36, "stable_charges": [0, -1], "transition_levels": [{"charges": "0/-1", "above_valence_band_eV": 0.0, "below_conduction_band_eV": 0.36, "kind": "shallow acceptor"}], "formation_energy_with_fermi_level_at_valence_band_top_eV": {"0": 2.67, "-1": 2.67}, "formation_energy_with_fermi_level_in_mid_gap_eV": 2.49, "growth_for_these_energies": {"favours_the_defect": "most", "chemical_potentials_from_elements_at_0_K_eV": {"N": -1.03, "Se": -0.48}, "in_equilibrium_with": ["the phases into which the crystal would decompose, in its place", "elemental Ge", "N₂ gas at 1000 K and 1 bar", "solid GeTe from Alexandria"]}}, "ground_state": {"method": "r²SCAN+rVV10", "program": "our DFT code", "energy_above_hull_meV_per_atom": 65, "magnetic_order": "none"}, "notes_on_the_results": {"notes": ["Charges from +1 to −1 were calculated, in a supercell of 48 atoms whose images lie 9.9 Å apart. There, at one mean-value k-point, away from Γ, VASP relaxed 18 defect structures with PBEsol, and then, with r²SCAN+rVV10, the best at each charge that the defect held. A relaxation stops, often at its first step in the second functional, once it is predicted to gain under 4 meV more in the first or 8 meV in the second, and that gain is counted. One that runs out of steps may have up to 50 meV left. The size correction (after Kumagai and Oba) uses a static permittivity of 30 to 68 by axis, from our DFT code's perturbation theory with r²SCAN. That functional gives this crystal a direct gap of only 0.25 eV, so the permittivity is a rough one, from a coarse k-mesh that avoids the points of high symmetry.", "Aligned by the mean electrostatic potential, HSE06's valence-band top lies 0.03 eV below r²SCAN+rVV10's, and its conduction-band bottom 0.11 eV above r²SCAN+rVV10's, whose gap is 0.22 eV with the supercell's settings. These values leave out spin–orbit coupling, which narrows the ground state's gap by 0.11 eV. Unless it is said below, a deep level stays put while those edges move, so its depth changes by that edge's shift.", "With r²SCAN+rVV10, VASP also relaxed the states that are stable or nearly so in a larger supercell, of 96 atoms whose images lie 14.1 Å apart, and corrected them likewise. That changed their energies by +0.92 eV at 0 and +0.93 eV at −1. The results include those changes, while the structures and any other state's energy are the first cell's. Counting from the valence-band top, the first cell alone gave (0/−1) shallow, under 0.01 eV from the valence-band top by a hydrogen-like model. A still larger cell might move the formation energy by up to as much again, either way.", "The level (0/−1) is shallow: no deeper state of its hole was found by a search that began in PBEsol, and a hydrogen-like model with a calculated band mass of 0.56 free-electron masses binds it by under 0.01 eV.", "At a charge of −1, it has 3 Ge at 1.89 to 1.96 Å, where Se had 3 Ge at 2.61 to 2.66 Å, and lies 0.6 Å off the site, and 2 Ge atoms have moved 0.7 to 0.8 Å towards the defect's site.", "These energies put the crystal 65 meV per atom above its competing phases of other formulas, so it is taken as level with them, which narrows the chemical potentials' range or fixes them.", "At a charge of +1 at least one starting structure didn't settle, or rearranged the whole cell, and is left out.", "These further numbers aren't settled. A state at a charge of +1 isn't counted, since some of the charge is in a band. If it is counted, then by r²SCAN+rVV10's own states, at +1, 0 and −1, (+1/−1) lies 0.01 eV below the conduction-band bottom. A carrier in a wide orbital is counted from its band edge there, and moves with it from r²SCAN to HSE06. The energy of so spread a hole depends on the cell. At its one k-point, the perfect crystal's highest filled level lies 0.28 eV below the valence-band top. The formation energy in mid-gap is then 2.14 eV, under the conditions of growth that favour the defect most.", "N₂ is taken as no richer than at 1000 K and 1 bar, and all else is at 0 K. No growth is in equilibrium with so unstable a crystal. Its own atoms' chemical potentials are on average 0.07 eV higher than those that are used, and one element's may be several times that, which would shift the formation energies, but not the levels.", "At a charge of 0 and −1 the larger supercell changed the energy by far more than is usual, so the two cells may have relaxed to different structures, and the energies and levels there are less sure. Only the nearest neighbours are listed, so longer bonds may be left out.", "The remaining notes are on the crystal's structure and ground state.", "In r²SCAN+rVV10, a gap as narrow as this crystal's is often half the real one, or less."]}, "run_times": {"this_property": ["Our DFT code, r²SCAN single point, 2 runs (8 atoms): 5 s (54 k-points) and 8 s (200 k-points) on 4 vCPUs (AMD EPYC).", "Our DFT code, r²SCAN single point with band energies, 5 runs (8 atoms): from 7 s (112 k-points, bands at 27 k-points) to 14 s (112 k-points, bands at 101 k-points) on 4 vCPUs (AMD EPYC), summing to 44 s.", "Our DFT code, HSE06 single point with band energies, 3 runs (8 atoms, 108 k-points, bands at 3 k-points): 64 to 75 s each on 16 vCPUs (AMD EPYC), summing to 3.5 min.", "Our DFT code, r²SCAN DFPT permittivity and Born charges with their ground state (8 atoms, 50 k-points): 2.8 min on 4 vCPUs (AMD EPYC).", "Our DFT code, r²SCAN DFPT Γ-point phonons with their ground state (8 atoms, 50 k-points): 23 s on 16 vCPUs (AMD EPYC).", "pydefect, finite-size charge corrections, 18 runs: 2 to 3 s each on 4 vCPUs, summing to 37 s.", "Its runs, timed or not, include those on the perfect crystal, and any on an element, but not those behind its hull of competing phases."]}}